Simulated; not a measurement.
{"formula": "GeS", "space_group": "Pnma", "property": "phonon spectrum", "method": {"name": "harmonic phonons by finite displacements in r²SCAN+rVV10", "program": "The DFT code for the forces and phonopy 4.13 for the interpolation, with our own scripts for the force constants and sums", "known_error": "In our tests of r²SCAN on insulators without moments, the highest optical frequency at Γ, without any longitudinal shift, was typically 1.3% from the measured one (91 crystals) and the entropy at 298 K 1.2% (62), with nine in ten within about 6 and 4%, but one soft polar mode was 30% too low."}, "notes": ["The force constants are from frozen waves at 9 distinct wavevectors, on a superlattice that is at least 11 Å across.", "The LO–TO splitting is from Born charges and ε∞ found by perturbation theory with r²SCAN.", "The sums over the modes are given whether or not the crystal survives to each temperature, and leave out anharmonicity and thermal expansion.", "An instability between the calculated wavevectors could be missed, as could a weak one to a uniform strain.", "The Debye temperature is that of a Debye spectrum with the same mean frequency, and can lie far from the usual one, which rests on the sound waves.", "The dispersion's lines are in the reciprocal axes of the conventional cell, and run from Γ up to the wave that doubles the primitive cell. A point with * is interpolated, which is least sure for the lowest branches, and can make a real mode imaginary. At ζ = 0 the longitudinal modes have their shift for that direction.", "Wavevectors q are in the reciprocal axes of the conventional cell.", "The remaining notes are on the crystal's structure and ground state.", "The gap in r²SCAN+rVV10 is typically 20 to 30% too narrow, by our tests."], "caution": "Some of these results are doubtful; see the notes after them.", "values": {"has_imaginary_modes": false, "highest_frequency_cm-1": 338, "optical_frequencies_at_gamma_cm-1": [44, 51, 65, 94, 98, 113, 113, 115, 134, 222, 228, 232, 242, 245, 252, 252, 280, 287, 293, 300, 338], "frequencies_at_zone_boundary_cm-1": {"q = (1/2, 0, 0)": [31, 31, 35, 35, 47, 47, 96, 96, 115, 115, 126, 126, 225, 225, 237, 237, 249, 249, 283, 283, 290, 290, 335, 335], "q = (0, 0, 1/2)": [60, 60, 64, 64, 80, 80, 83, 83, 121, 121, 132, 132, 242, 242, 242, 242, 247, 247, 259, 259, 310, 310, 336, 336], "q = (1/2, 0, 1/2)": [62, 62, 64, 64, 80, 80, 83, 83, 124, 124, 130, 130, 242, 242, 245, 245, 247, 247, 258, 258, 311, 311, 335, 335], "q = (0, 1/2, 0)": [77, 77, 84, 84, 123, 123, 126, 126, 140, 140, 147, 147, 242, 242, 242, 242, 261, 261, 263, 263, 300, 300, 303, 303], "q = (0, 1/2, 1/2)": [80, 80, 84, 84, 94, 94, 98, 98, 142, 142, 146, 146, 228, 228, 233, 233, 244, 244, 266, 266, 278, 278, 289, 289], "q = (1/2, 1/2, 1/2)": [81, 81, 81, 81, 97, 97, 97, 97, 144, 144, 144, 144, 230, 230, 230, 230, 260, 260, 260, 260, 282, 282, 282, 282], "q = (1/2, 1/2, 0)": [82, 82, 82, 82, 124, 124, 124, 124, 144, 144, 144, 144, 244, 244, 244, 244, 261, 261, 261, 261, 302, 302, 302, 302]}, "dispersion_cm-1": {"(ζ, 0, 0)": {"ζ = 0": [0, 0, 0, 44, 51, 65, 94, 98, 113, 113, 117, 134, 222, 228, 232, 242, 245, 252, 280, 286, 287, 293, 331, 338], "ζ = 1/8*": [9, 10, 13, 43, 50, 64, 94, 97, 114, 114, 118, 133, 222, 228, 232, 242, 246, 252, 280, 286, 287, 293, 331, 338], "ζ = 1/4*": [17, 19, 25, 41, 47, 60, 94, 97, 114, 114, 120, 132, 223, 227, 233, 241, 246, 251, 281, 286, 287, 292, 332, 337], "ζ = 3/8*": [24, 28, 36, 38, 42, 55, 95, 97, 114, 115, 123, 129, 224, 226, 235, 239, 248, 250, 282, 285, 289, 291, 333, 336], "ζ = 1/2": [31, 31, 35, 35, 47, 47, 96, 96, 115, 115, 126, 126, 225, 225, 237, 237, 249, 249, 283, 283, 290, 290, 335, 335]}, "(0, ζ, 0)": {"ζ = 0": [0, 0, 0, 44, 51, 65, 94, 98, 113, 113, 115, 134, 228, 232, 242, 245, 252, 252, 280, 287, 293, 300, 302, 338], "ζ = 1/8*": [27, 31, 55, 57, 61, 75, 108, 111, 114, 114, 116, 135, 231, 240, 241, 247, 249, 261, 275, 277, 291, 296, 304, 330], "ζ = 1/4*": [53, 58, 59, 78, 99, 106, 115, 115, 118, 133, 136, 143, 232, 239, 247, 249, 250, 260, 273, 276, 284, 287, 305, 315], "ζ = 3/8*": [68, 72, 77, 87, 110, 120, 125, 129, 131, 132, 146, 154, 236, 240, 245, 249, 253, 253, 271, 272, 290, 294, 306, 306], "ζ = 1/2": [77, 77, 84, 84, 123, 123, 126, 126, 140, 140, 147, 147, 242, 242, 242, 242, 261, 261, 263, 263, 300, 300, 303, 303]}, "(0, 0, ζ)": {"ζ = 0": [0, 0, 0, 44, 51, 65, 94, 98, 113, 115, 120, 134, 222, 228, 232, 242, 245, 252, 252, 287, 293, 300, 336, 338], "ζ = 1/8*": [24, 24, 28, 48, 50, 62, 94, 97, 114, 117, 121, 133, 222, 232, 233, 244, 244, 252, 252, 286, 292, 305, 336, 337], "ζ = 1/4*": [42, 44, 50, 55, 58, 60, 94, 97, 111, 119, 127, 134, 227, 234, 240, 244, 248, 251, 252, 276, 301, 309, 335, 336], "ζ = 3/8*": [55, 56, 62, 64, 64, 71, 90, 92, 115, 124, 125, 136, 235, 238, 244, 245, 247, 250, 253, 267, 307, 311, 335, 336], "ζ = 1/2": [60, 60, 64, 64, 80, 80, 83, 83, 121, 121, 132, 132, 242, 242, 242, 242, 247, 247, 259, 259, 310, 310, 336, 336]}}, "density_of_states": {"bin_width_cm-1": 20, "percent_of_modes": [0, 1, 6, 9, 8, 11, 11, 4, 0, 0, 0, 10, 15, 8, 8, 5, 3]}, "mean_frequency_cm-1": 183, "mean_frequency_by_element_cm-1": {"Ge": 136, "S": 230}, "debye_temperature_of_the_mean_frequency_K": 350, "widest_gap_cm-1": 68, "branch_groups": [{"branches": 12, "range_cm-1": [0, 154], "kinetic_energy_percent": {"Ge": 78, "S": 22}}, {"branches": 12, "range_cm-1": [222, 338], "kinetic_energy_percent": {"S": 78, "Ge": 22}}], "zero_point_energy_meV_per_atom": 34.0, "vibrational_free_energy_meV_per_atom": {"50 K": 33, "100 K": 29, "200 K": 11, "298 K": -19, "600 K": -150, "1000 K": -384}, "vibrational_entropy_J_per_K_mol_atoms": {"50 K": 3.9, "100 K": 11.4, "200 K": 24.0, "298 K": 32.9, "600 K": 49.6, "1000 K": 62.2}, "isochoric_heat_capacity_J_per_K_mol_atoms": {"50 K": 7.2, "100 K": 14.7, "200 K": 21.2, "298 K": 23.1, "600 K": 24.5, "1000 K": 24.8}, "isochoric_specific_heat_at_298_K_J_per_g_K": 0.441, "mean_on_site_force_constant_N_per_m": {"Ge": 103, "S": 111}, "rms_displacement_along_one_axis_at_298_K_Å": {"Ge": 0.116, "S": 0.111}, "rms_displacement_along_one_axis_at_0_K_Å": {"Ge": 0.048, "S": 0.054}, "rms_displacement_by_axis_at_298_K_Å": {"Ge": {"a": 0.118, "b": 0.104, "c": 0.125}, "S": {"a": 0.114, "b": 0.097, "c": 0.121}}}, "measured": ["Measured: heat capacity 11.42 cal/(mol K) (298 K).", "Measured: standard entropy 71 J/(mol K) (298.15 K).", "Measured: standard entropy 71 J/(mol K), or 35.5 J/(K·mol of atoms) (orthorhombic).", "Measured: standard entropy 71 J/(mol K) (orthorhombic)."], "structure": {"cell": {"a": 10.573, "b": 3.605, "c": 4.424}, "sites": [["Ge", "4c", 0.1244, 0.25, 0.1302], ["S", "4c", 0.3476, 0.25, 0.9902]], "relaxed_in": "r²SCAN+rVV10", "starting_structure": "a measured one from the Crystallography Open Database"}, "ground_state": {"method": "r²SCAN+rVV10", "program": "dft", "energy_above_hull_meV_per_atom": 20, "magnetic_order": "none"}, "notes_on_the_results": {"notes": ["The optical frequencies at Γ are without the shift of the longitudinal modes, which takes none above the highest.", "The zone's boundary is listed only where a wave doubles the cell. The softest mode there has 71% of its kinetic energy on Ge and 29% on S, and moves the atoms mostly along c.", "The displacements are rough, since they rest on long waves that slide layers, chains or molecules past one another."]}, "run_times": {"this_property": ["r²SCAN+rVV10 single point, 9 runs (8 atoms, 144 k-points): 11 to 19 s each on 4 vCPUs (AMD EPYC), summing to 2.2 min.", "r²SCAN+rVV10 single point, 36 runs: from 7 s (16 atoms, 72 k-points) to 27 s (32 atoms, 36 k-points) on 16 vCPUs (AMD EPYC), summing to 8.9 min.", "r²SCAN DFPT permittivity and Born charges with their ground state (8 atoms, 120 k-points, 576-point k-mesh for the density and further k-points of its own for the field's response): 35 s on 16 vCPUs (AMD EPYC).", "phonopy, phonon spectrum and thermal properties from given force constants (8 atoms): 3 s on 4 vCPUs (Intel Xeon).", "phonopy, phonon density of states from given force constants (8 atoms): 2 s on 4 vCPUs (AMD EPYC).", "phonopy, phonon dispersion from given force constants (8 atoms): 2 s on 4 vCPUs (AMD EPYC).", "Together these used 2.7 vCPU-hours."]}}